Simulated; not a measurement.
{"formula": "NdCo3P2", "space_group": "Pmmn", "property": "Bader charges", "method": {"name": "r²SCAN, with Bader's analysis of the density", "program": "our DFT code", "known_error": "In our tests on ten compounds of lanthanides with 4f in the core, our DFT code's charge on the lanthanide was 0.03 to 0.08 e higher than VASP's, and no other element's differed by more."}, "notes": ["Sites are numbered by element in the order of the structure's list, and are given only where an element's atoms differ by 0.05 e or more.", "A Bader charge is not an oxidation state: in a salt it's usually smaller, and in an alloy it also counts how the atoms share the space.", "Our own script averages the atoms' charges, and gives any maximum of the density on a bond between two like atoms of a non-metal or metalloid to those atoms.", "Electrons between the atoms, as in an electride, count as an atom's unless the density has a maximum there.", "The remaining notes are on the crystal's structure and ground state.", "Nd is calculated as trivalent, with its 4f electrons held in the core, so their moment and levels are left out. Its PAW file is pslibrary's, regenerated with an added f projector that was set by agreement with VASP.", "r²SCAN puts the magnetic metals Cr, Fe and Co too low in energy beside many of their compounds, so one that has been made can seem unstable, most of all where that element is among its competing phases.", "r²SCAN can give a metal moments that are too large, or that the real one lacks, and can choose the wrong order."], "values": {"mean_charges_e": {"Nd": 1.52, "Co": 0.05, "P": -0.83}, "charges_of_unlike_sites_e": {"Co1": 0.03, "Co2": 0.4, "Co3": -0.36, "Co4": 0.1, "Co5": 0.01, "Co6": 0.06, "P1": -0.85, "P2": -0.83, "P3": -0.72, "P4": -0.92}, "mean_basin_volumes_Å3": {"Nd": 16.9, "Co": 11.4, "P": 15.4}}, "structure": {"origin_choice": 2, "cell": {"a": 3.771, "b": 10.556, "c": 12.36}, "sites": [["Nd", "2a", 0.25, 0.25, 0.0184], ["Nd", "4e", 0.25, 0.0648, 0.2935], ["Co", "2a", 0.25, 0.25, 0.4861], ["Co", "2b", 0.25, 0.75, 0.3496], ["Co", "2b", 0.25, 0.75, 0.7963], ["Co", "4e", 0.25, 0.1345, 0.7856], ["Co", "4e", 0.25, 0.5476, 0.071], ["Co", "4e", 0.25, 0.5836, 0.5042], ["P", "2b", 0.25, 0.75, 0.1634], ["P", "2b", 0.25, 0.75, 0.6142], ["P", "4e", 0.25, 0.0979, 0.6019], ["P", "4e", 0.25, 0.5528, 0.8878]], "relaxed_in": "r²SCAN", "starting_structure": "a calculated one from the Materials Project"}, "ground_state": {"method": "r²SCAN", "program": "our DFT code", "energy_above_hull_meV_per_atom": 28, "magnetic_order_without_4f_moments": "ferrimagnetic"}, "run_times": {"this_property": ["Our DFT code, r²SCAN single point with Bader charges, with its SCF unconverged (36 atoms, 180 k-points, spin-polarised): 12 min on 16 vCPUs (Intel Xeon).", "Our DFT code, r²SCAN single point with Bader charges (36 atoms, 180 k-points, spin-polarised): 6.7 min on 32 vCPUs (AMD EPYC).", "Together these used 6.8 vCPU-hours."]}}